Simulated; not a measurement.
{"material": "amorphous Sr₀.₆Ti₀.₄O₁.₄ on 4H-SiC", "family": "amorphous insulators on GaN and silicon carbide", "design": {"channel": "4H-SiC", "host": "Sr", "guest": "Ti", "share": 0.4, "nitrogen": 0}, "what": "one cell of amorphous Sr₀.₆Ti₀.₄O₁.₄", "formula": "Sr26Ti17O60", "method": "Quenched from the melt with the learned potential PET-MAD, which also gave the vibrations, and relaxed with its cell in r²SCAN (our DFT code). The gap with vibrations is from one snapshot, so its difference from the gap at rest is noisy. A gap is at Γ. It passes over one filled level for every 20 anions, and up to as many empty ones that are spread over fewer than ten atoms. The optical permittivity is from r²SCAN in VASP.", "check_against_measurements": {"summary": "Barriers for holes were compared with 18 photoemission values from three groups, mostly of simple oxides on GaN. A change of insulator within one group's values was 0.63 eV off, against 1.03 eV for predicting no change, but among the metal oxides alone it was hardly better than predicting no change. Barriers for electrons failed the same check (1.6 eV off, no better than no change), and oxynitrides, the interface's own dipole and the other properties are unchecked.", "properties": {"barrier for holes": {"bar": "missed, with an error in a change of 0.63 eV, where 0.5 was allowed and predicting no change gives 1.03", "least_change_taken_as_resolved": "0.65 eV"}}, "failed": {"barrier for electrons": "an error in a change of 1.63 eV, against a bar of 0.50 and 1.60 for predicting no change"}}, "known_limit": "Against 12 measured cases on GaN and SiC, ten of this method's conduction edges were within about 0.8 eV, as often high as low. MgO's was about 3 eV too low, and that of an oxide of Al and Ti 1.5 eV too high. So a change in the barrier for electrons between insulators was no better than predicting none.", "caveats": ["By our own rule, a cell is partly crystallised if its cations' strongest Bragg peak is over half a perfect crystal's. Glassy ones have 0.15 to 0.4 of it, and some lie between.", "The hybrid's gaps of these glasses can miss those of real films by about 2 eV either way. Silica's is 9.9 eV against a measured 8.9 (Afanas'ev and Stesmans, 2000), and MgO's barriers on GaN are 2.3 eV for holes and 0.1 for electrons, against a measured 1.2 and 2.8 (Supardan and colleagues, 2019)."], "quench_ps": 13.8, "partly_crystallised": false, "density_g_cm3": 3.854, "optical_permittivity_zz": 3.246, "gap_ev": {"r2scan": 3.407, "hse06": 4.457, "dielectric_dependent_pbe0": 5.569, "dielectric_dependent_pbe0_with_vibrations": 5.367}, "cations": {"Sr": {"anions_around": 6.192, "median_bond_angstrom": 2.557}, "Ti": {"anions_around": 4.176, "median_bond_angstrom": 1.81}}, "largest_force_left_ev_angstrom": 0.046, "structure_from_learned_potential": {"lattice_angstrom": [[12.086, 0.0, 0.0], [0.0, 12.086, 0.0], [0.0, 0.0, 12.086]], "sites_fractional": [["Sr", 0.1224, 0.2234, 0.2077], ["Sr", 0.9234, 0.5787, 0.2022], ["O", 0.1103, 0.2399, 0.9955], ["Ti", 0.9731, 0.2509, 0.7223], ["O", 0.04, 0.0299, 0.9225], ["O", 0.9374, 0.8389, 0.3984], ["O", 0.1957, 0.6039, 0.2532], ["Sr", 0.9266, 0.0055, 0.2783], ["O", 0.0765, 0.3578, 0.7206], ["O", 0.4709, 0.3832, 0.0317], ["Sr", 0.643, 0.5711, 0.5954], ["O", 0.1506, 0.5829, 0.7617], ["Ti", 0.2757, 0.5922, 0.1108], ["O", 0.0263, 0.1183, 0.68], ["Ti", 0.576, 0.2628, 0.0303], ["Sr", 0.612, 0.5253, 0.1073], ["Ti", 0.4119, 0.7903, 0.1578], ["Ti", 0.8868, 0.8059, 0.5361], ["O", 0.4476, 0.9474, 0.667], ["O", 0.3274, 0.7515, 0.7611], ["Sr", 0.1653, 0.0952, 0.5231], ["O", 0.1216, 0.0098, 0.2111], ["Sr", 0.204, 0.1525, 0.8162], ["O", 0.2967, 0.1896, 0.6474], ["O", 0.2789, 0.5793, 0.9425], ["Ti", 0.9876, 0.1585, 0.9787], ["O", 0.1006, 0.7704, 0.8911], ["O", 0.8099, 0.4339, 0.2885], ["O", 0.2353, 0.9238, 0.4059], ["O", 0.4184, 0.5396, 0.6548], ["O", 0.2949, 0.6818, 0.5095], ["Sr", 0.4088, 0.5869, 0.3631], ["O", 0.7455, 0.6597, 0.1709], ["Sr", 0.7324, 0.8207, 0.0686], ["O", 0.336, 0.9979, 0.8749], ["Sr", 0.6823, 0.7522, 0.3438], ["Sr", 0.1159, 0.4297, 0.9119], ["Ti", 0.3273, 0.327, 0.0298], ["O", 0.7442, 0.1318, 0.3541], ["O", 0.5766, 0.3632, 0.7028], ["O", 0.7046, 0.3354, 0.0237], ["Ti", 0.2167, 0.6757, 0.8455], ["Sr", 0.1267, 0.7519, 0.4314], ["O", 0.3356, 0.9307, 0.1683], ["O", 0.6458, 0.7064, 0.755], ["O", 0.913, 0.2417, 0.8674], ["Sr", 0.9924, 0.551, 0.6456], ["Ti", 0.9761, 0.711, 0.9713], ["O", 0.5089, 0.732, 0.5586], ["O", 0.4869, 0.3035, 0.4916], ["O", 0.846, 0.9217, 0.6266], ["Ti", 0.6097, 0.2942, 0.5714], ["Sr", 0.7732, 0.2485, 0.1921], ["O", 0.864, 0.2902, 0.6327], ["Sr", 0.4361, 0.9021, 0.4542], ["Sr", 0.1564, 0.9074, 0.0443], ["O", 0.7715, 0.7124, 0.5282], ["O", 0.5899, 0.3733, 0.2547], ["O", 0.5207, 0.8305, 0.0692], ["Sr", 0.4432, 0.2331, 0.301], ["O", 0.2395, 0.4316, 0.0995], ["O", 0.6475, 0.5374, 0.9098], ["Sr", 0.6447, 0.8694, 0.6418], ["O", 0.6086, 0.5679, 0.3877], ["O", 0.2627, 0.1422, 0.3352], ["O", 0.2032, 0.9514, 0.6871], ["O", 0.4628, 0.7726, 0.2967], ["O", 0.2673, 0.7416, 0.0857], ["Sr", 0.4593, 0.4746, 0.8421], ["Ti", 0.3865, 0.6799, 0.6231], ["Sr", 0.7425, 0.3535, 0.8247], ["Ti", 0.2522, 0.004, 0.2815], ["O", 0.3396, 0.1988, 0.1015], ["O", 0.5513, 0.1825, 0.9095], ["O", 0.8091, 0.5355, 0.7423], ["Ti", 0.1502, 0.4833, 0.3412], ["O", 0.008, 0.7502, 0.6052], ["O", 0.3042, 0.3282, 0.8819], ["O", 0.4158, 0.606, 0.1533], ["O", 0.0516, 0.3973, 0.2721], ["O", 0.5916, 0.1641, 0.1392], ["Sr", 0.4736, 0.1453, 0.7284], ["Sr", 0.3147, 0.3703, 0.5825], ["Sr", 0.9282, 0.3428, 0.4327], ["Ti", 0.3289, 0.9144, 0.7508], ["O", 0.0615, 0.534, 0.453], ["O", 0.9314, 0.1481, 0.117], ["O", 0.6468, 0.9296, 0.4491], ["O", 0.9698, 0.7907, 0.092], ["O", 0.9907, 0.1561, 0.4099], ["O", 0.4968, 0.0414, 0.3182], ["Sr", 0.4609, 0.0328, 0.046], ["Sr", 0.8273, 0.1029, 0.5395], ["O", 0.9984, 0.571, 0.0099], ["O", 0.2757, 0.4196, 0.3892], ["Sr", 0.0129, 0.9195, 0.7484], ["Ti", 0.6748, 0.4392, 0.3546], ["Ti", 0.7388, 0.6299, 0.835], ["Ti", 0.6462, 0.0197, 0.3278], ["O", 0.7234, 0.9321, 0.2298], ["O", 0.6401, 0.154, 0.6113], ["O", 0.8385, 0.7319, 0.9054], ["O", 0.7127, 0.3822, 0.4928]]}, "structure_after_r2scan": {"lattice_angstrom": [[11.891, -0.086, 0.277], [-0.086, 12.107, -0.113], [0.277, -0.113, 12.135]], "sites_fractional": [["Sr", 0.1256, 0.2163, 0.2102], ["Sr", 0.9235, 0.5801, 0.2028], ["O", 0.1195, 0.2383, 0.9978], ["Ti", 0.9815, 0.2541, 0.7192], ["O", 0.0378, 0.0333, 0.9211], ["O", 0.9383, 0.838, 0.3977], ["O", 0.1932, 0.6008, 0.2531], ["Sr", 0.9262, 0.0048, 0.2806], ["O", 0.0938, 0.3553, 0.7074], ["O", 0.472, 0.3801, 0.025], ["Sr", 0.6388, 0.5732, 0.598], ["O", 0.1515, 0.5798, 0.7631], ["Ti", 0.2758, 0.5923, 0.1081], ["O", 0.0244, 0.1164, 0.6816], ["Ti", 0.5756, 0.2595, 0.0247], ["Sr", 0.6176, 0.5208, 0.1076], ["Ti", 0.4146, 0.7868, 0.159], ["Ti", 0.8865, 0.8067, 0.5363], ["O", 0.4502, 0.9544, 0.6761], ["O", 0.3253, 0.7511, 0.7579], ["Sr", 0.1651, 0.0937, 0.5223], ["O", 0.1214, 0.0038, 0.211], ["Sr", 0.2038, 0.1477, 0.812], ["O", 0.2996, 0.1887, 0.6419], ["O", 0.2809, 0.5791, 0.94], ["Ti", 0.9908, 0.1635, 0.9799], ["O", 0.1035, 0.7731, 0.8915], ["O", 0.8029, 0.4345, 0.2835], ["O", 0.232, 0.9192, 0.4078], ["O", 0.4163, 0.5371, 0.6562], ["O", 0.2872, 0.6632, 0.5075], ["Sr", 0.4092, 0.577, 0.3556], ["O", 0.7462, 0.6612, 0.1742], ["Sr", 0.7371, 0.8221, 0.0753], ["O", 0.3226, 0.9888, 0.886], ["Sr", 0.681, 0.7549, 0.3485], ["Sr", 0.1175, 0.4254, 0.9093], ["Ti", 0.3256, 0.3219, 0.025], ["O", 0.7457, 0.1402, 0.358], ["O", 0.5803, 0.3699, 0.7065], ["O", 0.7073, 0.3328, 0.02], ["Ti", 0.217, 0.6733, 0.8472], ["Sr", 0.1279, 0.7446, 0.4234], ["O", 0.3406, 0.9287, 0.1703], ["O", 0.6402, 0.7049, 0.7596], ["O", 0.9295, 0.2566, 0.8694], ["Sr", 0.9986, 0.5518, 0.6427], ["Ti", 0.9762, 0.7121, 0.972], ["O", 0.5015, 0.7342, 0.5601], ["O", 0.4909, 0.3228, 0.4901], ["O", 0.8457, 0.9233, 0.6287], ["Ti", 0.6101, 0.3038, 0.5712], ["Sr", 0.7678, 0.2491, 0.1894], ["O", 0.8683, 0.293, 0.6384], ["Sr", 0.4322, 0.9038, 0.4606], ["Sr", 0.1635, 0.9121, 0.0378], ["O", 0.7649, 0.7179, 0.53], ["O", 0.578, 0.3809, 0.2576], ["O", 0.5265, 0.8294, 0.0685], ["Sr", 0.44, 0.2336, 0.3046], ["O", 0.2401, 0.432, 0.0939], ["O", 0.6538, 0.5381, 0.9118], ["Sr", 0.6401, 0.866, 0.6468], ["O", 0.6079, 0.5705, 0.3937], ["O", 0.2612, 0.1356, 0.3347], ["O", 0.206, 0.9532, 0.6898], ["O", 0.4606, 0.7712, 0.2978], ["O", 0.2678, 0.7418, 0.0879], ["Sr", 0.4604, 0.4818, 0.8439], ["Ti", 0.3772, 0.6724, 0.6201], ["Sr", 0.7479, 0.3608, 0.821], ["Ti", 0.2501, 0.9971, 0.2827], ["O", 0.3374, 0.197, 0.0991], ["O", 0.5581, 0.1706, 0.9074], ["O", 0.8114, 0.5416, 0.7362], ["Ti", 0.1466, 0.4761, 0.3359], ["O", 0.0071, 0.7496, 0.6014], ["O", 0.3109, 0.3229, 0.8759], ["O", 0.418, 0.6071, 0.1481], ["O", 0.0472, 0.3911, 0.2669], ["O", 0.5848, 0.1676, 0.1373], ["Sr", 0.4743, 0.154, 0.729], ["Sr", 0.3009, 0.3724, 0.5854], ["Sr", 0.9204, 0.3408, 0.429], ["Ti", 0.3272, 0.9126, 0.7557], ["O", 0.0532, 0.5265, 0.4486], ["O", 0.9315, 0.1498, 0.1182], ["O", 0.6478, 0.934, 0.4573], ["O", 0.9663, 0.792, 0.0928], ["O", 0.9935, 0.1547, 0.412], ["O", 0.4982, 0.0453, 0.3327], ["Sr", 0.4633, 0.0287, 0.0417], ["Sr", 0.8282, 0.1036, 0.5436], ["O", 0.0005, 0.5724, 0.0072], ["O", 0.2698, 0.4093, 0.3825], ["Sr", 0.0094, 0.9167, 0.7502], ["Ti", 0.6672, 0.4394, 0.3581], ["Ti", 0.7398, 0.6346, 0.8328], ["Ti", 0.6479, 0.0236, 0.3387], ["O", 0.7244, 0.9353, 0.2362], ["O", 0.6376, 0.1637, 0.6049], ["O", 0.8416, 0.7362, 0.9031], ["O", 0.7187, 0.3899, 0.4939]]}, "run_times": ["r²SCAN and HSE06 on the channel's crystal in our DFT code (8 atoms): 8 s on 16 vCPUs (Intel Xeon).", "melt, quench and vibrations of the glass with PET-MAD, 6 runs (103 atoms): 1,849 to 2,406 s each on 4 vCPUs (AMD EPYC).", "r²SCAN relaxation of the glass in our DFT code, 6 runs (103 atoms): 170 to 1,278 s each on 16 vCPUs (AMD EPYC, Intel Xeon).", "levels of the glass in our DFT code, once with HSE06 and twice with dielectric-dependent PBE0, 6 runs (103 atoms): 339 to 687 s each on 16 vCPUs (AMD EPYC, Intel Xeon).", "melt and quench of the insulator on the channel with PET-MAD, 10 runs (276 atoms): 1,218 to 10,679 s each on 16 vCPUs (AMD EPYC).", "r²SCAN relaxation of the stack in our DFT code, 10 runs (372 atoms): 248 to 856 s each on 16 vCPUs (AMD EPYC, Intel Xeon)."]}